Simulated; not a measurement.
{"formula": "Ca3Al2As4", "space_group": "C2/c", "property": "surface energy and band edges", "of": {"face": "(0 0 1)", "terminations": ["half a plane of Ca, with Al at 1.07 Å beneath it as cut", "half a plane of Ca, with Al at 1.07 Å beneath it as cut"]}, "method": {"name": "r²SCAN on a slab, with HSE06 for the band edges that are marked so", "program": "dft", "known_error": "In our tests on ten faces, ionisation energies were on average 0.4 eV off in HSE06 and 0.8 in r²SCAN, and up to 1.1 and 1.7 too low (MgO), and seven faces' affinities 0.3 and 0.4 eV off on average, and up to 0.9 and 1.2; the surface energy is untested."}, "notes": ["The cut leaves half of one plane on each side, and a face that ends in a whole plane can have very different values.", "The cut breaks 10.7 Ca–As (2.90 to 3.35 Å) and 3.0 Al–As (2.44 Å) bonds per nm², for the two new faces together.", "The slab's two sides end in the same planes, but their atoms may lie differently, so its energy and stress are their means, and any pair of numbers has one for each.", "The slab is bare and stoichiometric. A learned potential (PET-OMat) chose its cut and starting positions, from which r²SCAN relaxed it, with its middle held. A reconstruction may have been missed.", "The remaining notes are on the crystal's structure and ground state.", "The gap in r²SCAN is typically 20 to 30% too narrow, by our tests."], "structure": {"cell": {"a": 12.982, "b": 10.108, "c": 6.636, "beta": 90.79}, "sites": [["Ca", "4e", 0, 0.0988, 0.25], ["Ca", "8f", 0.1214, 0.372, 0.9758], ["Al", "8f", 0.2038, 0.1241, 0.5891], ["As", "8f", 0.1115, 0.3294, 0.4763], ["As", "8f", 0.1544, 0.088, 0.9381]], "relaxed_in": "r²SCAN", "starting_structure": "a calculated one from the Materials Project", "slab": {"atoms": 108, "thickness_A": 19.9, "surface_cell": {"a": 8.23, "b": 16.45, "gamma": 75.8}}}, "values": {"mean_surface_energy_J_per_m2": 0.69, "ionisation_energy_eV": [3.81, 3.78], "electron_affinity_eV": [2.37, 2.34], "ionisation_energy_hse06_eV": [3.96, 3.93], "electron_affinity_hse06_eV": [2.23, 2.2], "mean_tensile_surface_stress_averaged_over_directions_N_per_m": 0.1, "outer_atoms_move_out_from_slab_middle_A": [{"Ca": -0.12}, {"Ca": -0.1}]}, "ground_state": {"method": "r²SCAN", "program": "dft", "energy_above_hull_meV_per_atom": 0, "magnetic_order": "none"}, "run_times": {"this_property": ["The learned potential PET-OMat, first guess at the structure, which DFT may not use (18 atoms): 14 s on 4 vCPUs (AMD EPYC).", "The learned potential PET-OMat, screening and relaxations of candidate slabs, 3 runs (at most 128 atoms): from 94 s (1 face) to 6.0 min (13 faces) on 16 vCPUs (AMD EPYC), summing to 9.4 min.", "r²SCAN relaxation in a fixed cell (72 atoms, 4 k-points, cell with vacuum, 5 steps): 5 s on one H100 GPU.", "r²SCAN relaxation in a fixed cell, 6 runs (cell with vacuum): from 10 s (36 atoms, 6 k-points, 4 steps) to 4.9 min (108 atoms, 2 k-points, 6 steps) on 16 vCPUs, summing to 7.4 min.", "r²SCAN relaxation in a fixed cell (72 atoms, 2 k-points, cell with vacuum, 5 steps): 2.5 min on 4 vCPUs (Intel Xeon 6975P-C).", "r²SCAN single point, 8 runs: from 11 s (18 atoms, 36 k-points) to 6.3 min (72 atoms, 6 k-points, cell with vacuum) on 4 vCPUs, summing to 10 min.", "r²SCAN single point, 14 runs: from 12 s (36 atoms, 12 k-points, cell with vacuum) to 6.1 min (108 atoms, 28 k-points, cell with vacuum) on 16 vCPUs, summing to 17 min.", "r²SCAN single point with band energies, 4 runs (cell with vacuum): from 43 s (54 atoms, 12 k-points, bands at 20 k-points) to 7.6 min (108 atoms, 6 k-points, bands at 17 k-points) on 16 vCPUs, summing to 13 min.", "r²SCAN single point with band energies, 2 runs (18 atoms, bands at 1 k-point): 14 s (16 k-points) and 21 s (36 k-points) on 4 vCPUs (Intel Xeon).", "HSE06 single point with band energies (18 atoms, 36 k-points, bands at 1 k-point): 28 s on 32 vCPUs (AMD EPYC).", "HSE06 single point, 4 runs (cell with vacuum): from 41 s (36 atoms, 4 k-points) to 2.5 min (72 atoms, 2 k-points) on 16 vCPUs, summing to 5.1 min.", "Together these used 15 vCPU-hours and 5 s of an H100.", "These runs were for 5 cuts of its faces together."]}}